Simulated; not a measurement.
{"formula": "Lu2Os2Si2C", "space_group": "C2/m", "property": "optical response and colour of a metal", "method": {"name": "r²SCAN", "program": "dft", "known_error": "In our tests on 21 metals, its reflectance near 633 nm missed the measured one by 4 percentage points in the median, but by 19 to 28 in copper, TiN and AuAl₂, and in an earlier test by 38 in VN."}, "notes": ["The spectrum is that of independent particles, without local fields or spin–orbit coupling. The free electrons' damping isn't calculated, but taken as 0.1 eV. The transitions between bands are smeared by 0.1 eV, and their lifetimes, which would smooth peaks and dips, are left out.", "A reflectance is a flat surface's at normal incidence, and the colour is that of its mirror reflection in daylight. They and ε are means over polarisations. The film is free-standing and has that mean ε, and the sunlight is AM1.5G. The sphere is far smaller than the wavelength, and a value for a range is a mean over photon energy.", "The lowest plasmon is taken as the first energy at which ε₁ rises through zero with an ε₂ under 2, or under 5 if that zero is sharp. The strongest peak of energy loss can lie far higher. Over 8 eV ε₁ often grazes zero, so the plasmon can be many eV wide, and another zero could have counted. Its energy hasn't been tested against measurement."], "values": {"unscreened_plasma_energy_of_free_electrons_eV": 2.74, "least_unscreened_plasma_energy_over_polarisations_eV": 2.46, "polarisation_of_plasmon_and_onset": "in the direction in which the crystal conducts best", "lowest_plasmon_eV": 19.6, "interband_onset_eV": null, "reflectance_percent": {"450 nm": 45, "550 nm": 41, "633 nm": 45, "650 nm": 46}, "permittivity_at_633_nm": {"ε1": 6.5, "ε2": 16}, "interband_ε2": {"0.5 eV": 9.9, "0.75 eV": 17, "1 eV": 15, "1.25 eV": 21, "1.5 eV": 22, "2 eV": 15, "3 eV": 15, "5 eV": 11}, "colour_CIELAB": {"L*": 71, "a*": 4, "b*": -2, "C*": 4}, "sunlight_absorbed_by_an_opaque_piece_percent": 53, "daylight_through_a_10_nm_film_percent": 30, "width_of_hyperbolic_range_eV": 0.0, "absorption_of_a_small_sphere_in_water_um2_per_um3": {"400 to 700 nm": 11, "700 to 1350 nm": 4.0}, "mean_interband_ε2_from_800_to_2500_nm": 18}, "structure": {"cell": {"a": 10.657, "b": 4.024, "c": 6.676, "beta": 127.97}, "sites": [["Lu", "4i", 0.4365, 0, 0.17], ["Os", "4i", 0.2087, 0, 0.3078], ["Si", "4i", 0.1485, 0, 0.6045], ["C", "2a", 0, 0, 0]], "relaxed_in": "r²SCAN", "starting_structure": "a calculated one, made by putting other elements into a structure from the Materials Project or the Crystallography Open Database and relaxing it with the learned potential PET-OMat"}, "ground_state": {"method": "r²SCAN", "program": "dft", "energy_above_hull_meV_per_atom": 0, "magnetic_order": "none"}, "notes_on_the_results": {"notes": ["The free electrons' plasma energy is 2.74 eV (2.9 along b, 2.8 at 25° from a and 2.5 at 13° from c). The plasmon is given for light polarised in the direction in which the crystal conducts best. That polarisation's ε₁ first rises through zero at 0.51 eV, but with an ε₂ of 15 that is too damped to count as a plasmon. The lowest zero that is sharp, or has little loss, is the plasmon at 19.60 eV.", "Up to 8 eV, the mean ε₂ of the transitions between bands has local peaks of 23 at 1.4 eV and 16 at 2.7 eV. For light polarised in the direction in which the crystal conducts best, the ε₂ of the transitions between bands is already over 1 at 0.3 eV, the lowest energy that is looked at, so no onset is given. A clear window, in which it stays under 1 just above the plasmon, is looked for only where the plasmon lies under 5 eV.", "At 633 nm, depending on the polarisation, the reflectance runs from 40 to 48%, a contrast of 8 points.", "The absorption of a small sphere of it in water has no strong, clear peak between 0.5 and 5 eV, but rises to 41 μm² per μm³ by 5 eV. The sphere's plasmon needs ε₁ near −3.5 and a small ε₂.", "From 3.98 eV to 5.96 eV, ε₁ is negative for one polarisation and positive for another, and that is the widest of several such stretches. But to count as hyperbolic it has to be larger in size than ε₂ in both, and no such range is 0.05 eV wide. Within that stretch it comes nearest at 5.13 eV, where ε is −2.3 + 10i at 61° from c and 2.4 + 11i at 23° from a."]}, "run_times": {"this_property": ["r²SCAN single point with independent-particle optics (7 atoms, 576 k-points, 103 bands, k·p interpolation between the k-points): 2.2 min on 4 vCPUs (Intel Xeon)."]}}